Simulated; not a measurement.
{"formula": "BaIn2O4", "space_group": "P2_1/c", "property": "point defect", "of": {"defect": "Mg on In's site", "site": ["In", "4e", 0.0821, 0.2433, 0.1864]}, "method": {"name": "r²SCAN supercell at one k-point, searched from several starting structures in PBEsol, relaxed in VASP, given its energies by single points in our DFT code, corrected for its size, and set against HSE06's band edges, with VASP's changes of energy in a larger supercell of 224 atoms", "program": "VASP 6.6.1 for the supercells' structures, with our DFT code for their energies, our DFT code for the band edges and the permittivity, and pydefect 0.10.1 for the correction", "known_error": "Twenty-four acceptors' levels were 0.26 eV from measured ones on average, and mostly too deep; formation energies were 0.5 eV off for Schottky and Frenkel pairs, nearly all in halides, and a like calculation of neutral oxygen vacancies was 0.8 eV off; those tests had no larger supercell, with which 21 acceptors' error fell from 0.22 to 0.16 eV. All those tests but the oxygen vacancies' had VASP's energies for the supercells, and not our DFT code's. The cells weren't relaxed again in our DFT code, which would usually change the energies only slightly. A capture's relaxation and emission peak are more sensitive to that."}, "notes": ["The remaining notes are on the crystal's structure and ground state.", "The gap of an oxide of Zn, Cd, In or tetravalent Sn in r²SCAN is often half the real one."], "caution": "Some of these results are doubtful; see the notes after them.", "values": {"host_band_gap_eV": 2.71, "stable_charges": [2, 0, -1], "further_charges_may_be_stable": true, "transition_levels": [{"charges": "+2/0", "above_valence_band_eV": 0.57, "below_conduction_band_eV": 2.14}, {"charges": "0/-1", "above_valence_band_eV": 0.92, "below_conduction_band_eV": 1.79}], "formation_energy_with_fermi_level_at_valence_band_top_eV": {"+2": 0.23, "+1": 0.84, "0": 1.36, "-1": 2.28}, "formation_energy_with_fermi_level_in_mid_gap_eV": 0.93, "growth_for_these_energies": {"favours_the_defect": "most", "chemical_potentials_from_elements_at_0_K_eV": {"Mg": -4.85, "In": -2.98}, "in_equilibrium_with": ["O₂ gas at 1000 K and 1 bar", "solid In₂O₃ from the Materials Project", "solid MgO from the Materials Project"]}, "unpaired_electrons": {"+2": 1, "0": 1, "-1": 0}, "capture_of_a_carrier": {"charge_before": 0, "captures": "electron", "zero_phonon_line_eV": 1.79, "relaxation_energy_eV": 0.62, "mean_phonon_energy_meV": 50, "huang_rhys_factor": 12.5, "classical_barrier_to_nonradiative_capture_eV": 0.55, "emission_peak_if_radiative_eV": 1.17, "emission_width_at_300_K_eV": 0.48}}, "structure": {"cell": {"a": 10.424, "b": 5.847, "c": 14.478, "beta": 110.06}, "sites": [["Ba", "4e", 0.0799, 0.2438, 0.4384], ["Ba", "4e", 0.2461, 0.7436, 0.3092], ["In", "4e", 0.0821, 0.2433, 0.1864], ["In", "4e", 0.2729, 0.7496, 0.5701], ["In", "4e", 0.3784, 0.2457, 0.6929], ["In", "4e", 0.4445, 0.2462, 0.4462], ["O", "4e", 0.0089, 0.0175, 0.2677], ["O", "4e", 0.0914, 0.6948, 0.4463], ["O", "4e", 0.1881, 0.0419, 0.6149], ["O", "4e", 0.2155, 0.5069, 0.6543], ["O", "4e", 0.2833, 0.2025, 0.8168], ["O", "4e", 0.367, 0.5755, 0.9803], ["O", "4e", 0.419, 0.0523, 0.065], ["O", "4e", 0.4614, 0.5958, 0.1917]], "relaxed_in": "r²SCAN", "starting_structure": "a calculated one from the Materials Project"}, "ground_state": {"method": "r²SCAN", "program": "our DFT code", "energy_above_hull_meV_per_atom": 20, "magnetic_order": "none"}, "notes_on_the_results": {"notes": ["Charges from +3 to −1 were calculated, in a supercell of 112 atoms whose images lie 11.7 Å apart. There, at one mean-value k-point, away from Γ, VASP relaxed 133 defect structures with PBEsol, and then, with r²SCAN, the best at each charge that the defect held. A relaxation stops, often at its first step in the second functional, once it is predicted to gain under 4 meV more in the first or 8 meV in the second, and that gain is counted. One that runs out of steps may have up to 50 meV left. The size correction (after Kumagai and Oba) uses a static permittivity of 16 to 33 by axis. Each of three sites of In had its own search through the charges. The numbers here are for the site In1, on which the defect costs least in r²SCAN, to within 0.05 eV, at a charge of 0. Of the four sites that In has, only three were calculated.", "Aligned by the mean electrostatic potential, HSE06's valence-band top lies 0.72 eV below r²SCAN's, and its conduction-band bottom 0.16 eV above r²SCAN's, whose gap is 1.83 eV with the supercell's settings. Unless it is said below, a deep level stays put while those edges move, so its depth changes by that edge's shift.", "The formation energies and levels are from single points in our DFT code with r²SCAN, at the same k-point, on the structures that VASP relaxed: the perfect cell's and the defect's at charges of +3, +2, +1, 0 and −1, and also as the trapped hole distorts it. The elements' energies are our DFT code's too, as the chemical potentials are. The structures, the spins, the orbitals that decide which states count, the changes in the larger supercell and the relaxation that follows a capture are VASP's. So are r²SCAN's own gap and band edges above, and the energy by which the perfect crystal traps a carrier, which therefore compares only roughly with the energies here. Any other structure's energy is VASP's, plus the two codes' difference at the nearest of those charges.", "With r²SCAN, VASP also relaxed the states that are stable or nearly so in a larger supercell, of 224 atoms whose images lie 14.7 Å apart, and corrected them likewise. That changed their energies by +0.05 eV at +2, +0.05 eV at +1, −0.03 eV at 0, +0.02 eV at 0 with the hole trapped and +0.02 eV at −1. The results include those changes, while the structures, the relaxation that follows a capture and any other state's energy are the first cell's. Counting from the valence-band top, the first cell alone gave (+2/0) unsettled at 0.59 eV; (0/−1) at 0.91 eV.", "The level (+2/0) takes more than one electron at once, but there the charge +1 lies 0.05 eV higher, so near that a negative U isn't shown.", "At a charge of −1, it has 6 O at 2.00 to 2.31 Å, where In had 6 O at 2.08 to 2.31 Å. At a charge of 0, with one unpaired electron and 61% of the atoms' spin on two O, it has 6 O at 2.02 to 2.30 Å, where In had 6 O at 2.08 to 2.31 Å. At a charge of +2, with one unpaired electron and 65% of the atoms' spin on two O, it has 6 O at 1.98 to 2.10 Å, where In had 6 O at 2.08 to 2.31 Å, and lies 0.3 Å off the site, and one O atom has moved 1.2 Å off its site, and two O have formed a bond of 1.46 Å.", "At a charge of 0 the defect can capture an electron from the conduction-band bottom, which frees 1.79 eV. The atoms then move, by 2.3 amu^½ Å in mass-weighted distance, and give 0.62 eV to phonons, so the emission peaks at 1.17 eV. Of that relaxation, 0.28 eV is the correction for the cell's size, mostly for the ions' polarisation beyond it. The motion and its forces are only those within the cell. By the forces that set off that motion, the phonons' mean energy is 50 meV, and so the Huang–Rhys factor is 12. That makes the band 0.41 eV wide at half its height in the cold, and 0.48 eV at 300 K. The two states' parabolas cross 0.55 eV up, which is the classical barrier to capture without light. Any error in HSE06's gap passes into these energies. Stiff modes rule the phonons' mean energy, so the Huang–Rhys factor is a lower bound. In our tests in GaN, this method's emission peaks were 0.15 to 0.9 eV too low.", "The levels on the other sites are only for information, and are from r²SCAN's energies in the first supercell, counted from HSE06's valence-band top. On In2 it costs 0.02 eV more in mid-gap, and has (+1/−1) at 0.84 eV. On In4 it costs 0.01 eV more in mid-gap, and has (+1/0) at 0.56 eV; (0/−1) at 0.68 eV.", "With the Fermi level at the valence-band top, the formation energy is 1.35 eV at a charge of +3. By these runs that charge is never stable, and in a larger cell the defect may not keep it.", "O₂ is taken as no richer than at 1000 K and 1 bar, and all else is at 0 K. With the Fermi level less than 0.42 eV below the conduction-band bottom its energy is below zero, so it would form until it had pushed the Fermi level back.", "The level (+2/0) lies inside r²SCAN's own valence band, and would leave the gap if it moved with that edge to HSE06's. By this method, the last hole at a charge of +2 is bound hardly more deeply, if at all, than one that traps itself in the perfect crystal, which gains 0.39 eV with its self-interaction avoided. So it may belong or pass to the host, and that charge may not be stable. Only the nearest neighbours are listed, so longer bonds may be left out. An element's sites are numbered in the order in which the structure lists them. HSE06 often makes so wide a gap too narrow, by a few tenths of an eV or, in the widest, by over 2 eV, so levels may lie further from one edge or both than is given, and one just inside the true gap may be missed. The edges' error also passes into the formation energies of charged states, and of those with a shallow or localised carrier.", "The remaining notes are on the crystal's structure and ground state.", "The crystal lies 20 meV per atom above another structure of this formula, one from OQMD in space group P2_1/m."]}, "run_times": {"this_property": ["Our DFT code, r²SCAN single point (56 atoms, 12 k-points): 59 s on 4 vCPUs (Intel Xeon Platinum 8124M).", "Our DFT code, HSE06 single point with band energies (56 atoms, 12 k-points, bands at 7 k-points): 13 min on 32 vCPUs (Intel Xeon).", "Our DFT code, r²SCAN single point with band energies (56 atoms, 30 k-points, bands at 4 k-points): 38 s on 4 vCPUs (Intel Xeon 6975P-C).", "Our DFT code, r²SCAN DFPT Γ-point phonons, permittivity and Born charges with their ground state (56 atoms, 18 k-points, further k-points of its own for the field's response): 10 min on 16 vCPUs (AMD EPYC).", "pydefect, finite-size charge corrections, 165 runs: 2 to 8 s each on 4 vCPUs, summing to 7.2 min.", "Our DFT code, r²SCAN single point, 7 runs (112 atoms, 1 k-point): from 44 s (charged cell) to 4.3 min (spin-polarised) on 4 vCPUs (Intel Xeon), summing to 19 min.", "Our DFT code, r²SCAN single point with band energies (56 atoms, 30 k-points, bands at 12 k-points): 2.3 min on 4 vCPUs (Intel Xeon).", "Its runs, timed or not, include those on the perfect crystal, and any on an element, but not those behind its hull of competing phases."]}}